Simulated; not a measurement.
{"formula": "Mn2FeS4", "space_group": "Imma", "property": "magnetocrystalline anisotropy and orbital moments", "method": {"name": "r²SCAN with spin–orbit coupling, in the projected form, by second variation, summed by tetrahedra, without the spins' canting", "program": "dft", "known_error": "On 20 ferromagnetic metals in our tests, given their measured structures and orders, it had the measured easy direction for 16 and the anisotropy constant within a factor of two for 10, but another order can reverse its sign. r²SCAN has no unique form for spins that can tilt. On 60 random magnets with small cells, in the DFT code but with smearing, older PAW data and coarser k-meshes, the spin–orbit part in its multicollinear form, which we trust less, differed from the projected form's by a median of 21%, and had the other sign for 6."}, "notes": ["The anisotropy field is 2K/M, the magnetic hardness is √(K/μ₀M²), and the bound on the energy product is for a coercivity as large as that field.", "The anisotropy is for 0 K, and includes the dipolar energy. We haven't tested the orbital moments against measurements.", "The remaining notes are on the crystal's structure and ground state.", "Without a U, r²SCAN can turn an insulating sulfide or selenide with moments into a metal, as r²SCAN did GaV₄S₈ in our tests, though most such metals had no gap in HSE06 either.", "r²SCAN can give a metal moments that are too large, or that the real one lacks, and can choose the wrong order."], "values": {"anisotropy_constant_MJ_per_m3": 0.16, "anisotropy_energy_meV_per_magnetic_atom": 0.042, "easy_axis": "b", "hard_axis": "c", "direction_is_clear_of_the_k_point_error": true, "anisotropy_field_T": 1.1, "magnetic_hardness_parameter": 1.23, "bound_on_the_energy_product_kJ_per_m3": 26, "spin_magnetisation_T": 0.36, "orbital_moments_μB": {"spins along b": {"Mn2": 0.003, "Fe": 0.043, "S1": 0.002, "S2": 0.0}, "spins along a": {"Mn2": 0.007, "Fe": 0.042, "S1": 0.002, "S2": 0.002}}}, "structure": {"cell": {"a": 7.268, "b": 7.142, "c": 10.011}, "sites": [["Mn", "4c", 0.25, 0.25, 0.25], ["Mn", "4e", 0, 0.25, 0.6182], ["Fe", "4a", 0, 0, 0], ["S", "8h", 0, 0.015, 0.2414], ["S", "8i", 0.2318, 0.25, 0.0093]], "relaxed_in": "r²SCAN", "starting_structure": "a calculated one from the Alexandria database"}, "ground_state": {"method": "r²SCAN", "program": "dft", "energy_above_hull_meV_per_atom": 63, "magnetic_order": "ferrimagnetic"}, "notes_on_the_results": {"notes": ["In the calculated order, spins are opposed in all of the Fe–Mn1 pairs at 3.57 Å and in none of the Mn1–Mn1 pairs at 3.63 Å. An element's sites are numbered as they come in the structure. The real crystal's pattern can be another.", "Spin–orbit coupling is added to the collinear state by second variation. In r²SCAN the spin moments within atomic spheres are Mn1 3.79, Mn2 3.92, Fe −3.66, S1 −0.10, S2 −0.17 μB. The magnetic atoms are taken to be those of Mn1, Mn2 and Fe.", "The easiest direction is b. Spins along a cost 0.042 meV per magnetic atom more, and along c, the hardest, 0.106. The barrier between the first two is K = 0.155 MJ/m³, to within about 0.007 from the k-points and how they are summed.", "In meV per magnetic atom, the energy along a less that along b is made of +0.0077 from spin–orbit coupling in second variation with smearing, +0.0040 from removing the smearing and +0.0302 from the dipolar fields between the atoms (without a sample's shape). Half the change in each element's spin–orbit energy is Mn +0.0106, Fe +0.0050, S −0.0076. That splits what two elements cause together equally between them, and would add up to the first part if second order were exact. The shares leave out what removing the smearing adds, so they are at best a rough guide to which element causes the anisotropy.", "Orbital moments are means over a site's atoms, projected on orthogonalised (Löwdin) atomic orbitals, in second variation, and positive where parallel to the atom's spin.", "The dipolar part is summed over the spin density of the run without spin–orbit coupling. It leaves out each atom's field on itself, taking an atom to be all the points that lie nearest to it.", "In its projected form, r²SCAN sees the spin density only along the direction that is being tested, so a tilt of the spins away from that direction has no exchange field. Symmetry lets the spins cant when they lie along some of these directions. The projected form leaves out the energy of that canting, which can exceed the whole anisotropy, and reverse its sign.", "The finest k-mesh has 1,440 points. The directions' energies are summed on it by tetrahedra, which have no smearing but converge more slowly with the k-mesh. The density, the spin and orbital moments and the elements' shares have a Gaussian smearing of 0.1 eV. The PAW data and the cutoff, of 561 eV, are the defaults of the DFT code.", "The remaining notes are on the crystal's structure and ground state.", "The crystal lies 63 meV per atom above another structure of this formula, one built by analogy in space group Fd-3m."]}, "run_times": {"this_property": ["r²SCAN single point (14 atoms, 180 k-points, spin-polarised): 46 s on 4 vCPUs (Intel Xeon).", "NumPy and SciPy, dipolar sum over the spin density: 15 s on 4 vCPUs (Intel Xeon).", "r²SCAN single point with force-theorem magnetic anisotropy, continued from the converged state (14 atoms, 180 k-points, 1,440-point k-mesh for the non-self-consistent bands, spin-polarised): 7.1 min on 4 vCPUs (Intel Xeon).", "Together these used 33 vCPU-minutes."]}}